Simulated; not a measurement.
{"formula": "Ca2Sb2O7", "space_group": "Fd-3m", "property": "shifts of the vibrations at Γ with pressure", "method": {"name": "harmonic modes at Γ, from force constants by perturbation theory in r²SCAN, in cells with 2% less and more volume, with the shape and atoms relaxed", "program": "The DFT code, with our own scripts for the modes and their slopes", "known_error": "In our tests on 14 insulators without moments, half of 62 measured slopes, all under 10 cm⁻¹ per GPa, were met within 0.4, and nine in ten within 1.1."}, "notes": ["A Grüneisen parameter is −d ln ν/d ln V, and a slope is that times the frequency over the bulk modulus, both at zero pressure and 0 K.", "In our tests, two codes' Grüneisen parameters differed by up to 0.15 for lines above 170 cm⁻¹, and mostly by up to 0.4 for those from 90 to 150, and none under 90 was compared. For a line near 90 cm⁻¹ that pressure softens fast, they were −5.9 and −4.4.", "Polar modes are taken at their transverse frequencies.", "The values leave out spin–orbit coupling."], "caution": "The crystal's structure or ground state is in some doubt; see the notes after the results.", "structure": {"origin_choice": 2, "cell": {"a": 10.344}, "sites": [["Ca", "16c", 0, 0, 0], ["Sb", "16d", 0.5, 0.5, 0.5], ["O", "8a", 0.125, 0.125, 0.125], ["O", "48f", 0.4271, 0.125, 0.125]], "relaxed_in": "r²SCAN", "starting_structure": "a calculated one from the Materials Project"}, "values": {"highest_mode_slope_cm-1_per_GPa": 7.1, "highest_mode_gruneisen_parameter": 1.43, "least_gruneisen_parameter_of_modes_from_50_cm-1": 0.3, "modes": [{"frequency_cm-1": 140, "symmetry": "T1u", "allowed_in": "infrared", "gruneisen_parameter": 1.4, "slope_cm-1_per_GPa": 1.2, "kinetic_energy_and_motion": "Ca 56%, Sb 29%, O 15%"}, {"frequency_cm-1": 142, "symmetry": "T2u", "allowed_in": "neither Raman nor infrared", "gruneisen_parameter": 1.4, "slope_cm-1_per_GPa": 1.2, "kinetic_energy_and_motion": "Ca 59%, Sb 36%"}, {"frequency_cm-1": 148, "symmetry": "Eu", "allowed_in": "neither Raman nor infrared", "gruneisen_parameter": 0.3, "slope_cm-1_per_GPa": 0.3, "kinetic_energy_and_motion": "Ca 44%, Sb 42%"}, {"frequency_cm-1": 168, "symmetry": "T2u", "allowed_in": "neither Raman nor infrared", "gruneisen_parameter": 2.0, "slope_cm-1_per_GPa": 2.0, "kinetic_energy_and_motion": "Sb 52%, Ca 41%"}, {"frequency_cm-1": 207, "symmetry": "T1u", "allowed_in": "infrared", "gruneisen_parameter": 0.85, "slope_cm-1_per_GPa": 1.1, "kinetic_energy_and_motion": "Ca 71%, Sb 17%"}, {"frequency_cm-1": 230, "symmetry": "Eu", "allowed_in": "neither Raman nor infrared", "gruneisen_parameter": 1.9, "slope_cm-1_per_GPa": 2.7, "kinetic_energy_and_motion": "Ca 54%, O 26%, Sb 20%"}, {"frequency_cm-1": 236, "symmetry": "T1g", "allowed_in": "neither Raman nor infrared", "gruneisen_parameter": 0.74, "slope_cm-1_per_GPa": 1.1, "kinetic_energy_and_motion": "O 100%"}, {"frequency_cm-1": 239, "symmetry": "T1u", "allowed_in": "infrared", "gruneisen_parameter": 1.36, "slope_cm-1_per_GPa": 2.0, "kinetic_energy_and_motion": "Sb 45%, O 38%, Ca 16%"}, {"frequency_cm-1": 278, "symmetry": "T2u", "allowed_in": "neither Raman nor infrared", "gruneisen_parameter": 1.01, "slope_cm-1_per_GPa": 1.7, "kinetic_energy_and_motion": "O 93%"}, {"frequency_cm-1": 309, "symmetry": "T2g", "allowed_in": "Raman", "gruneisen_parameter": 0.97, "slope_cm-1_per_GPa": 1.8, "kinetic_energy_and_motion": "O 100%"}, {"frequency_cm-1": 341, "symmetry": "A2u", "allowed_in": "neither Raman nor infrared", "gruneisen_parameter": 1.15, "slope_cm-1_per_GPa": 2.4, "kinetic_energy_and_motion": "Sb 98%"}, {"frequency_cm-1": 361, "symmetry": "T1u", "allowed_in": "infrared", "gruneisen_parameter": 0.67, "slope_cm-1_per_GPa": 1.5, "kinetic_energy_and_motion": "O 74%"}, {"frequency_cm-1": 375, "symmetry": "Eg", "allowed_in": "Raman", "gruneisen_parameter": 1.21, "slope_cm-1_per_GPa": 2.8, "kinetic_energy_and_motion": "O 100%"}, {"frequency_cm-1": 375, "symmetry": "T1u", "allowed_in": "infrared", "gruneisen_parameter": 1.88, "slope_cm-1_per_GPa": 4.3, "kinetic_energy_and_motion": "O 77%, Ca 22%"}, {"frequency_cm-1": 376, "symmetry": "A2u", "allowed_in": "neither Raman nor infrared", "gruneisen_parameter": 1.33, "slope_cm-1_per_GPa": 3.0, "kinetic_energy_and_motion": "Ca 96%"}, {"frequency_cm-1": 398, "symmetry": "T2g", "allowed_in": "Raman", "gruneisen_parameter": 1.3, "slope_cm-1_per_GPa": 3.2, "kinetic_energy_and_motion": "O 100%"}, {"frequency_cm-1": 450, "symmetry": "T1u", "allowed_in": "infrared", "gruneisen_parameter": 1.36, "slope_cm-1_per_GPa": 3.7, "kinetic_energy_and_motion": "O 65%, Sb 33%"}, {"frequency_cm-1": 474, "symmetry": "Eu", "allowed_in": "neither Raman nor infrared", "gruneisen_parameter": 1.16, "slope_cm-1_per_GPa": 3.4, "kinetic_energy_and_motion": "O 60%, Sb 38%"}, {"frequency_cm-1": 486, "symmetry": "T2g", "allowed_in": "Raman", "gruneisen_parameter": 1.08, "slope_cm-1_per_GPa": 3.2, "kinetic_energy_and_motion": "O 100%"}, {"frequency_cm-1": 489, "symmetry": "A2u", "allowed_in": "neither Raman nor infrared", "gruneisen_parameter": 0.75, "slope_cm-1_per_GPa": 2.2, "kinetic_energy_and_motion": "O 97%"}, {"frequency_cm-1": 507, "symmetry": "A1g", "allowed_in": "Raman", "gruneisen_parameter": 0.89, "slope_cm-1_per_GPa": 2.7, "kinetic_energy_and_motion": "O 100%"}, {"frequency_cm-1": 595, "symmetry": "T1g", "allowed_in": "neither Raman nor infrared", "gruneisen_parameter": 2.13, "slope_cm-1_per_GPa": 7.7, "kinetic_energy_and_motion": "O 100%; stretches Sb–O"}, {"frequency_cm-1": 684, "symmetry": "T1u", "allowed_in": "infrared", "gruneisen_parameter": 1.76, "slope_cm-1_per_GPa": 7.3, "kinetic_energy_and_motion": "O 94%; stretches Sb–O"}, {"frequency_cm-1": 744, "symmetry": "T2u", "allowed_in": "neither Raman nor infrared", "gruneisen_parameter": 1.76, "slope_cm-1_per_GPa": 8.0, "kinetic_energy_and_motion": "O 95%; stretches Sb–O"}, {"frequency_cm-1": 810, "symmetry": "T2g", "allowed_in": "Raman", "gruneisen_parameter": 1.43, "slope_cm-1_per_GPa": 7.1, "kinetic_energy_and_motion": "O 100%; stretches Sb–O"}], "bulk_modulus_GPa": 164}, "measured": ["Measured on Ca2Sb2O7 (Imma): bulk modulus 154.6 GPa (295 K, high-pressure X-ray diffraction to 9.23 GPa)."], "ground_state": {"method": "r²SCAN", "program": "dft", "energy_above_hull_meV_per_atom": 27, "magnetic_order": "none"}, "notes_on_the_results": {"notes": ["A separate calculation of its harmonic spectrum, by frozen waves, found no imaginary mode at its own wavevectors.", "The remaining notes are on the crystal's structure and ground state.", "The crystal lies 27 meV per atom above another structure of this formula, one from the Materials Project in space group Imma.", "At its size, the gap in r²SCAN is typically 20 to 40% too narrow, by our tests, and can be under half the real one."]}, "run_times": {"this_property": ["r²SCAN relaxation in a fixed cell, 3 runs (22 atoms, 5×5×5 k-mesh): from 8 s (1 step) to 11 s (3 steps) on 16 vCPUs, summing to 29 s.", "r²SCAN DFPT Γ-point phonons with their ground state, 3 runs (22 atoms, 5×5×5 k-mesh): 57 s to 2.0 min each on 16 vCPUs, summing to 4.2 min.", "Together these used 75 vCPU-minutes."]}}